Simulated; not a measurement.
{"formula": "Rb3Fe2Se4", "space_group": "Pnma", "property": "altermagnetism and spin splitting", "method": {"name": "r²SCAN+rVV10", "program": "dft", "known_error": "Its classing of a given order agreed with a second analysis for all 137 antiferromagnets in our tests, so it is as sure as the calculated order and structure."}, "notes": ["The remaining notes are on the crystal's structure and ground state.", "Without a U, the gap in r²SCAN+rVV10 of a compound with moments on an open d shell can be several times too narrow.", "r²SCAN+rVV10 can choose the wrong magnetic order, or give one to a crystal that really has none."], "structure": {"cell": {"a": 7.687, "b": 11.221, "c": 12.447}, "sites": [["Rb", "4c", 0.0855, 0.25, 0.2326], ["Rb", "8d", 0.072, 0.0678, 0.8654], ["Fe", "8d", 0.0468, 0.1299, 0.5284], ["Se", "4c", 0.2948, 0.25, 0.4672], ["Se", "4c", 0.4109, 0.25, 0.8347], ["Se", "8d", 0.1503, 0.5561, 0.6074]], "relaxed_in": "r²SCAN+rVV10", "starting_structure": "a measured one from the Crystallography Open Database"}, "values": {"is_altermagnet": false, "largest_spin_moment_within_a_sphere_μB": 3.47, "best_other_order_less_best_altermagnet_meV_per_magnetic_atom": -5.7}, "ground_state": {"method": "r²SCAN+rVV10", "program": "dft", "energy_above_hull_meV_per_atom": 0, "magnetic_order": "antiferromagnetic"}, "notes_on_the_results": {"notes": ["In the calculated order, spins are parallel out to 2.70 Å, and opposed in all of the Fe–Fe pairs at 3.08 Å. The real crystal's pattern can be another.", "It isn't an altermagnet, since an inversion takes one spin's atoms to the other's, which makes the two spins' bands the same at every k-point. Of the orders that were searched, the best altermagnet lies 5.7 meV per Fe higher."]}}